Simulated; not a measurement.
{"formula": "FeCo4Ir15", "space_group": "P4/mmm", "property": "electric field gradients and quadrupole couplings", "method": {"name": "r²SCAN", "program": "dft", "known_error": "These runs use the DFT code's usual PAW data, as the ground state did."}, "notes": ["The gradients are for atoms at rest. Vzz is the tensor's principal value of largest size. A coupling is the size of eQVzz/h, for the isotope's tabulated quadrupole moment Q (Stone, IAEA, INDC(NDS)-0833, 2021). A site's number counts its element's sites in the structure's order.", "Spin–orbit coupling is left out, which can move the gradients at and beside Ir. In our tests it moved some heavy elements' by next to nothing, and Bi's in Bi₂Se₃ by over half.", "The gradients are those of the magnetic state, whose order, uneven filling of the orbitals or slight distortion can give a site a gradient or an asymmetry that the structure's symmetry forbids. Where it makes a site's atoms differ, the largest is given. An NQR line leaves out the hyperfine field of that order, which would split it.", "The remaining notes are on the crystal's structure and ground state.", "r²SCAN puts the magnetic metals Cr, Fe and Co too low in energy beside many of their compounds, so one that has been made can seem unstable, most of all where that element is among its competing phases.", "r²SCAN can give a metal moments that are too large, or that the real one lacks, and can choose the wrong order."], "caution": "Some of these results are doubtful; see the notes after them.", "values": {"sites": {"Fe": {"Vzz_1e21_V_per_m2": -0.45, "asymmetry": 0.0}, "Co1": {"Vzz_1e21_V_per_m2": -1.25, "asymmetry": 0.0, "isotope": "59Co", "quadrupole_coupling_size_MHz": 12.7, "highest_NQR_line_MHz": 2.73}, "Co2": {"Vzz_1e21_V_per_m2": -0.6, "asymmetry": 0.0, "isotope": "59Co", "quadrupole_coupling_size_MHz": 6.14, "highest_NQR_line_MHz": 1.32}, "Ir1": {"Vzz_1e21_V_per_m2": -4.27, "asymmetry": 0.0, "Vzz_axis": "along c", "isotope": "191Ir", "quadrupole_coupling_size_MHz": 84.3, "highest_NQR_line_MHz": 42.1}, "Ir2": {"Vzz_1e21_V_per_m2": -9.29, "asymmetry": 0.01, "Vzz_axis": "at right angles to c", "isotope": "191Ir", "quadrupole_coupling_size_MHz": 183, "highest_NQR_line_MHz": 91.6}, "Ir3": {"Vzz_1e21_V_per_m2": -6.29, "asymmetry": 0.0, "Vzz_axis": "along c", "isotope": "191Ir", "quadrupole_coupling_size_MHz": 124, "highest_NQR_line_MHz": 62.0}, "Ir4": {"Vzz_1e21_V_per_m2": -6.71, "asymmetry": 0.0, "Vzz_axis": "along c", "isotope": "191Ir", "quadrupole_coupling_size_MHz": 132, "highest_NQR_line_MHz": 66.2}, "Ir5": {"Vzz_1e21_V_per_m2": -7.85, "asymmetry": 0.07, "Vzz_axis": "at right angles to c", "isotope": "191Ir", "quadrupole_coupling_size_MHz": 155, "highest_NQR_line_MHz": 77.5}, "Ir6": {"Vzz_1e21_V_per_m2": -8.87, "asymmetry": 0.01, "Vzz_axis": "at right angles to c", "isotope": "191Ir", "quadrupole_coupling_size_MHz": 175, "highest_NQR_line_MHz": 87.5}}}, "structure": {"cell": {"a": 3.795, "c": 18.873}, "sites": [["Fe", "1a", 0, 0, 0], ["Co", "2g", 0, 0, 0.2002], ["Co", "2g", 0, 0, 0.4003], ["Ir", "1c", 0.5, 0.5, 0], ["Ir", "2e", 0, 0.5, 0.5], ["Ir", "2h", 0.5, 0.5, 0.2006], ["Ir", "2h", 0.5, 0.5, 0.4002], ["Ir", "4i", 0, 0.5, 0.1008], ["Ir", "4i", 0, 0.5, 0.3004]], "relaxed_in": "r²SCAN", "starting_structure": "a calculated one from the Alexandria database"}, "ground_state": {"method": "r²SCAN", "program": "dft", "energy_above_hull_meV_per_atom": 44, "magnetic_order": "antiferromagnetic"}, "notes_on_the_results": {"notes": ["By Löwdin's projections in the DFT code, Ir2's d orbitals hold 7.93 electrons, and dxy + dx²−y² − (dxz + dyz)/2 − dz² is +0.07, with z along the axis of Vzz; Ir5's d orbitals hold 7.94 electrons, and dxy + dx²−y² − (dxz + dyz)/2 − dz² is +0.08, with z along the axis of Vzz; Ir6's d orbitals hold 7.93 electrons, and dxy + dx²−y² − (dxz + dyz)/2 − dz² is +0.08, with z along the axis of Vzz. These counts move charge from anions to cations, so they compare only between sites with like neighbours, and to about 0.03 electron. A positive imbalance makes Vzz more positive, but uneven p orbitals, which aren't counted, often outweigh it.", "The gradient at Ir1, Ir2, Ir3, Ir4, Ir5 and Ir6 is less sure than the known error says.", "At Fe, Co1 and Co2, a coarser mesh of k-points may change the gradient by up to a quarter, or by 0.04 × 10²¹ V/m² where it is small."]}, "run_times": {"this_property": ["r²SCAN single point with electric field gradients (40 atoms, 196 k-points, spin-polarised): 2.1 min on 16 vCPUs (Intel Xeon).", "r²SCAN single point with electric field gradients on a coarser k-mesh as a check, 3 runs (40 atoms, 128 k-points, spin-polarised): 1.9 to 6.0 min each on 16 vCPUs (Intel Xeon), summing to 12 min.", "r²SCAN search for the lowest filling of the orbitals with electric field gradients on a coarser k-mesh as a check (40 atoms, 128 k-points, spin-polarised): 16 min on 16 vCPUs (Intel Xeon).", "r²SCAN single point (40 atoms, 392 k-points, spin-polarised): 4.2 min on 16 vCPUs (AMD EPYC).", "Together these used 9.3 vCPU-hours."]}}